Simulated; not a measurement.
{"formula": "Hg3TeO6", "space_group": "Ia-3", "property": "Bader charges", "method": {"name": "r²SCAN, with Bader's analysis of the density", "program": "our DFT code", "known_error": "In our tests on over 100 crystals, our DFT code's and VASP's mean charges of an element differed by 0.01 e in the median, and by about 0.3 e at most, in perchlorates, where our DFT code's match a calculation with all the electrons."}, "notes": ["A Bader charge is not an oxidation state: in a salt it's usually smaller, and in an alloy it also counts how the atoms share the space.", "Our own script averages the atoms' charges, and gives any maximum of the density on a bond between two like atoms of a non-metal or metalloid to those atoms.", "The values leave out spin–orbit coupling.", "The remaining notes are on the crystal's structure and ground state.", "The gap in r²SCAN is typically 20 to 30% too narrow, by our tests."], "caution": "The crystal's structure or ground state is in some doubt; see the notes after the results.", "structure": {"cell": {"a": 13.583}, "sites": [["Hg", "48e", 0.0448, 0.1255, 0.7031], ["Te", "8a", 0, 0, 0], ["Te", "8b", 0.25, 0.25, 0.25], ["O", "48e", 0.0029, 0.004, 0.357], ["O", "48e", 0.1068, 0.2469, 0.2538]], "relaxed_in": "r²SCAN", "starting_structure": "a measured one from the Crystallography Open Database"}, "values": {"mean_charges_e": {"Hg": 1.08, "Te": 3.36, "O": -1.1}, "mean_basin_volumes_Å3": {"Hg": 21.7, "Te": 8.7, "O": 13.8}}, "ground_state": {"method": "r²SCAN", "program": "our DFT code", "energy_above_hull_meV_per_atom": 0, "magnetic_order": "none"}, "notes_on_the_results": {"notes": ["The remaining notes are on the crystal's structure and ground state.", "Learned potentials relaxed some other structures of this formula and put them higher, and DFT didn't calculate them, so one may still be lower."]}, "run_times": {"this_property": ["Our DFT code, r²SCAN single point with Bader charges (80 atoms, 32 k-points): 77 s on 16 vCPUs (Intel Xeon)."]}}